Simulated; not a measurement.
{"formula": "Tm2GeI2", "space_group": "R-3m", "property": "Bader charges", "method": {"name": "r²SCAN+rVV10, with Bader's analysis of the density", "program": "our DFT code", "known_error": "In our tests on ten compounds of lanthanides with 4f in the core, our DFT code's charge on the lanthanide was 0.03 to 0.08 e higher than VASP's, and no other element's differed by more."}, "notes": ["A Bader charge is not an oxidation state: in a salt it's usually smaller, and in an alloy it also counts how the atoms share the space.", "Our own script averages the atoms' charges, and gives any maximum of the density on a bond between two like atoms of a non-metal or metalloid to those atoms.", "The values leave out spin–orbit coupling.", "The remaining notes are on the crystal's structure and ground state.", "Tm is calculated as trivalent, with its 4f electrons held in the core, so their moment and levels are left out. Its PAW file is pslibrary's, regenerated with an added f projector that was set by agreement with VASP.", "Tm's empty 4f level may really lie below the conduction band, and narrow the gap. Tm is really divalent in salts such as its diiodide, but is held trivalent here. So this crystal may really lie above a mixture that holds Tm²⁺.", "With spin–orbit coupling a gap in r²SCAN+rVV10 is usually too narrow, so it needn't be nearer the real one than the gap without.", "The ground state's values with spin–orbit coupling are our DFT code's without it, plus the changes that VASP finds in r²SCAN, since our DFT code can't add it with our PAW files that hold 4f electrons in the core."], "caution": "The crystal's structure or ground state is in some doubt; see the notes after the results.", "structure": {"cell": {"a": 4.147, "c": 31.296}, "sites": [["Tm", "6c", 0, 0, 0.3816], ["Ge", "3a", 0, 0, 0], ["I", "6c", 0, 0, 0.2219]], "relaxed_in": "r²SCAN+rVV10", "starting_structure": "a calculated one, made by putting other elements into a structure from the Materials Project or the Crystallography Open Database and relaxing it with the learned potential PET-OMat"}, "values": {"mean_charges_e": {"Tm": 1.72, "Ge": -2.05, "I": -0.69}, "mean_basin_volumes_Å3": {"Tm": 16.4, "Ge": 33.0, "I": 44.8}}, "ground_state": {"method": "r²SCAN+rVV10", "program": "our DFT code", "energy_above_hull_meV_per_atom": 0, "magnetic_order_without_4f_moments": "none"}, "notes_on_the_results": {"notes": ["The remaining notes are on the crystal's structure and ground state.", "Learned potentials relaxed some other structures of this formula and put them higher, and DFT didn't calculate them, so one may still be lower.", "The ground state's band edges weren't searched for again with spin–orbit coupling, so its gap with that may be too wide.", "In r²SCAN+rVV10, a gap as narrow as this crystal's is often half the real one, or less."]}, "run_times": {"this_property": ["Our DFT code, r²SCAN+rVV10 single point with Bader charges (5 atoms, 338 k-points): 22 s on 4 vCPUs (Intel Xeon)."]}}